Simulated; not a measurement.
{"title": "Diffusion of Ca through ZrSi₂, by Si vacancies", "series": ["Ca in silicides, on a non-metal's site", "Guests in ZrSi₂, on the Si site"], "method": "Plane-wave PAW DFT in our DFT code, in a neutral periodic cell of the ideal crystal, of fixed size, at 0 K, with no zero-point energy or spin–orbit coupling. The learned potential PET-MAD-S 1.6 proposed starting structures, and gives none of the values. r²SCAN relaxed them with quicker settings: a 2×2×2 k-mesh, a smearing of 0.2 eV, coarser grids, larger cores for a host's late metals, and plane waves that fade out around 390 eV. r²SCAN's energies are single points at those structures, on a 5×5×5 mesh (interpolated from a coarser one) with that cutoff at 390 eV and a search for lower electronic and magnetic states, and are extrapolated from a smearing of 0.1 eV to none. PBEsol, RPBE and optB86b-vdW gave single points on the coarse mesh, with spin only where r²SCAN has moments and with those structures stretched to each one's own lattice, and take r²SCAN's correction for the mesh.", "search": "The potential found 25 forms and tried 64 paths between them. r²SCAN then made 19 relaxations, screened the saddles that could matter by single points, and made 11 climbing-image elastic bands, from bent starts. No saddle's vibrations were calculated. The search allows one vacancy, within 5.1 Å of the guest, and at most one host atom on a wrong site, so it leaves out clusters of vacancies. This is diffusion through the perfect lattice, while in a real film grain boundaries are often much faster.", "definitions": "The migration barrier is the highest saddle of the lowest path found on which the guest can travel without end, over the defect's lowest form. The pair has to travel as a whole, so the vacancy must also get round the guest, or leave it and come back. A binding energy is positive where the two attract. The activation energies are the highest saddle over the lone guest on its site, with and without the cost of making the vacancy, and hold at low temperature while few guests are paired. But where a vacancy costs less than the binding energy, most guests on these sites are paired in equilibrium, so the one with equilibrium vacancies counts from the pair, and equals the migration barrier. Clusters aren't allowed for. A guest that prefers another sort of site has to pay that difference too. A removed host atom goes to a reservoir at either of two limits. Each is where the host meets that pure element (hexagonal close-packed Zr; diamond-cubic Si) or, if that comes first, where the other element's vacancies cost nothing. Each method has its own limits, which are named as in r²SCAN. These are outer bounds, which ignore antisites, the host's other compounds and any that the guest would form. A relaxation volume is by how much the defect would swell the crystal at a fixed shape (which the bulk modulus also assumes), and directions are on the conventional cell's three axes.", "known_errors": "Against measurements, the main method's activation energies with equilibrium vacancies, taken at a pure element's chemical potential or midway between the two and not at these records' narrower limits, were 51% off on average (2.25 eV, and at worst 101% too high, for Mo in MoSi₂) for 10 cases in TiC, ZrC, NbC, NiAl, MoSi₂, TiSi₂, CoSi₂ and TiN, and 9 were too high. That misses our mark for the values. The other functionals erred alike. The cell's size and the search's limits explain a part. The rest, which wasn't tested, is probably that real samples are off stoichiometry, and diffuse by clusters of defects or along boundaries. So diffusion in a real film may be many decades faster. The barrier wasn't checked apart from the other terms. In tests, a final mesh 1.6 times as dense moved 9 barriers by 0.01 eV on average (0.4% of their size, and 0.03 eV at most), and 21 vacancies' formation energies by 0.03 eV on average (1.4% of their size, and 0.13 eV at most). Cells of twice the size moved 14 barriers by 0.09 eV on average (3.0% of their size, and 0.39 eV at most), and 12 vacancies' formation energies by 0.07 eV on average (2.3% of their size, and 0.29 eV at most). VASP in our DFT code's place moved 7 barriers by 0.01 eV on average (0.3% of their size, and 0.02 eV at most), and 4 vacancies' formation energies by 0.01 eV on average (0.3% of their size, and 0.02 eV at most). The search can miss a lower path or form. Of 53 routes that a test searched again, twice as hard and with other potentials, 4 ended with a saddle or a resting form over 0.1 eV lower, and 2 with one that much higher, by up to 23% of the barrier. Binding energies are less sure in proportion. The denser mesh moved 7 of them by 0.03 eV on average (9% of their size, and 0.06 eV at most), and the larger cells moved 10 by 0.04 eV (10%, and 0.14 eV at most).", "host": {"name": "ZrSi₂", "structure": "ZrSi₂ type (C49)", "space_group": "Cmcm (63)", "r²SCAN lattice constants, Å": [3.688, 14.868, 3.666], "r²SCAN bulk modulus, GPa": 133, "supercell": "120 sites, at least 13.93 Å from their images", "formation energy, eV per atom": {"r²SCAN": -0.66, "PBEsol": -0.76, "RPBE": -0.63, "optB86b-vdW": -0.67}, "r²SCAN mean Bader charges, e": {"Zr": 1.44, "Si": -0.72}, "r²SCAN chemical potentials, in eV from the pure elements'": {"Zr-rich (where Si vacancies cost nothing)": {"Zr": -0.4, "Si": -0.79}, "Si-rich": {"Zr": -1.99, "Si": 0.0}}}, "values": {"migration barrier, eV": {"r²SCAN": 1.75, "PBEsol": 1.74, "RPBE": 1.64, "optB86b-vdW": 1.67}, "vacancy's formation energy, eV": {"against pure Si": {"r²SCAN": 0.79, "PBEsol": 1.18, "RPBE": 0.83, "optB86b-vdW": 1.02}, "Zr-rich (where Si vacancies cost nothing)": {"r²SCAN": 0.0, "PBEsol": 0.04, "RPBE": 0.0, "optB86b-vdW": 0.02}, "Si-rich": {"r²SCAN": 0.79, "PBEsol": 1.18, "RPBE": 0.83, "optB86b-vdW": 1.02}}, "activation energy with equilibrium vacancies, eV": {"Zr-rich (where Si vacancies cost nothing)": {"r²SCAN": 1.75, "PBEsol": 1.74, "RPBE": 1.64, "optB86b-vdW": 1.67}, "Si-rich": {"r²SCAN": 1.75, "PBEsol": 1.89, "RPBE": 1.64, "optB86b-vdW": 1.68}}, "binding energy of the lowest pair, eV": {"r²SCAN": 0.96, "PBEsol": 1.03, "RPBE": 0.96, "optB86b-vdW": 1.01}, "activation energy at a fixed concentration of vacancies, eV": {"r²SCAN": 0.8, "PBEsol": 0.71, "RPBE": 0.69, "optB86b-vdW": 0.66}, "the path's highest hop that moves the guest": {"in which": "an atom of Si moves 2.61 Å and the guest moves 1.27 Å", "its top over the lowest pair, eV": {"r²SCAN": 1.75, "PBEsol": 1.74, "RPBE": 1.64, "optB86b-vdW": 1.67}}, "directions": "That barrier is for travel along [1 0 0] or any equivalent. A vacancy that goes further than 5.1 Å from the guest wasn't tried, and might open more directions at that barrier.", "migration barrier within the (0 1 0) plane or any equivalent (an upper bound), eV": {"r²SCAN": 1.81, "PBEsol": 1.8, "RPBE": 1.69, "optB86b-vdW": 1.72}, "migration barrier in all three dimensions (an upper bound), eV": {"r²SCAN": 2.79, "PBEsol": 2.74, "RPBE": 2.68, "optB86b-vdW": 2.71}, "agreement": "r²SCAN, PBEsol, RPBE and optB86b-vdW put the migration barrier from 1.64 to 1.75 eV, a spread of 6% of r²SCAN's value."}, "rates": {"about": "Each is log₁₀ of a rate in s⁻¹, as ν exp(−E/kT) with that functional's energy. ν is 5.7 THz, the frequency in a sine-shaped well of the limiting hop's r²SCAN height, length and mass. That leaves out the entropy and the number of equivalent hops, which can add two or more decades, and an error of 0.1 eV is 0.75 decades at 400 °C.", "one pair's passages over the highest saddle": {"100 °C": {"r²SCAN": -10.9, "PBEsol": -10.7, "RPBE": -9.4, "optB86b-vdW": -9.8}, "400 °C": {"r²SCAN": -0.4, "PBEsol": -0.3, "RPBE": 0.5, "optB86b-vdW": 0.3}, "800 °C": {"r²SCAN": 4.5, "PBEsol": 4.6, "RPBE": 5.0, "optB86b-vdW": 4.9}}}, "the lowest form, in r²SCAN": {"form": "The guest lies off the sites, 1.29 Å from the nearest. Empty sites: Si (1.3 Å from the guest), Si (1.3 Å from the guest).", "guest's nearest atoms' distances, Å": {"Zr": [2.81, 2.81, 3.63, 3.64, 3.65, 3.65], "Si": [2.93, 2.93, 2.94, 2.95, 3.09, 3.09]}, "guest's Bader charge, e": 1.18, "guest's Bader volume, Å³": 13.3, "guest's moment, μB": 0.0, "relaxation volume, Å³": 7.9, "atoms around the guest (x y z from it, Å)": "Zr 1.05 -2.38 -1.07; Zr -1.06 2.38 1.06; Si -0.93 0.06 2.78; Si 0.92 -0.05 -2.79; Si 2.79 -0.05 -0.92; Si -2.80 0.06 0.91; Si -0.85 -2.84 0.85; Si 0.84 2.85 -0.86"}, "the highest saddle, in r²SCAN": {"on a hop in which": "an atom of Si moves 2.61 Å and the guest moves 1.27 Å", "guest's nearest atoms' distances, Å": {"Si": [2.77, 2.78, 2.81, 2.99, 3.23, 3.25, 3.35, 3.53, 3.53], "Zr": [2.91, 2.91, 3.1, 3.14]}, "guest's Bader charge, e": 1.19, "guest's Bader volume, Å³": 12.3, "guest's moment, μB": 0.0, "relaxation volume, Å³": 12.7, "atoms around the guest (x y z from it, Å)": "Si 1.70 0.03 -2.19; Si 1.39 -0.24 2.40; Si -2.22 -0.03 1.73; Zr -0.29 -2.32 1.73; Zr 1.73 2.33 -0.27; Si -2.15 0.01 -2.08; Zr -0.27 -2.20 -2.17; Zr -2.20 2.22 -0.22; Si -0.23 2.81 1.59; Si 1.51 -2.88 -0.21; Si 3.35 0.04 -0.18"}, "path": {"about": "Energies here are r²SCAN's with the quicker settings, over form A, which is the lowest with the final ones. These hops can be repeated without end, and each round advances the guest by 1.84 Å along [1 0 0] on average.", "forms": {"A": {"energy, eV": 0.0, "form": "The guest lies off the sites, 1.29 Å from the nearest. Empty sites: Si (1.3 Å from the guest), Si (1.3 Å from the guest)."}, "B": {"energy, eV": 1.47, "form": "The guest is on a site of Si, 0.04 Å from its centre. Empty site: Si (3.6 Å from the guest)."}}, "hops": [{"from": "A", "to": "B", "in which": "an atom of Si moves 2.61 Å and the guest moves 1.27 Å", "top, eV": 1.74}, {"from": "B", "to": "A", "in which": "an atom of Si moves 2.61 Å and the guest moves 1.27 Å", "top, eV": 1.74}]}, "run_times": ["r²SCAN relaxation of the perfect supercell, in our DFT code (120 atoms): 83 s on 16 vCPUs (AMD EPYC).", "r²SCAN single points at the full cutoff, on the fine mesh with a search for lower electronic states, and on the coarse mesh, in our DFT code, 8 runs (119 to 120 atoms): 26 to 34 s each on one H100.", "single points in PBEsol, RPBE, optB86b-vdW, in our DFT code, 4 runs (119 to 120 atoms): 9 to 30 s each on one H100.", "relaxations of a reference crystal or molecule in each functional, in our DFT code, 8 runs (2 to 8 atoms): 5 to 55 s each on 8 vCPUs (AMD EPYC, Intel Xeon 6975P-C).", "a search for forms and paths with the learned potential PET-MAD-S 1.6, which only proposes structures (119 atoms): 991 s on 8 vCPUs (AMD EPYC).", "a stretch of the search for the lowest path, which is many r²SCAN relaxations and elastic bands, in our DFT code (119 atoms): 214 s on one H100.", "a search for single sites' forms with the learned potential PET-MAD-S 1.6, which only proposes structures, 2 runs (119 to 120 atoms): 150 to 481 s each on 4 vCPUs (Intel Xeon).", "r²SCAN relaxations of one site, in our DFT code, 2 runs (119 to 120 atoms): 172 to 427 s each on 8 vCPUs (AMD EPYC, AMD EPYC 9755)."]}